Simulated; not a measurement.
{"film": "amorphous In–Ga–Zn oxide (In:Ga:Zn = 3:2:1)", "defect": "an added water molecule", "series": "Water molecules in amorphous In–Ga–Zn oxide (In:Ga:Zn = 3:2:1), from site to site", "method": "Plane-wave PAW DFT in our DFT code, at the one k-point (¼, ¼, ¼) and at the film's own fixed lattice. r²SCAN found the structures, with the middle of a smooth cutoff at 330 eV in the searches and then at 540 eV. HSE06, DD-PBE0 and HISS are single points at those structures, at 510 eV. DD-PBE0 has 1/ε∞ = 0.267 of exact exchange, by the film's calculated ε∞, and HISS is a double range-separated hybrid. An even number of electrons was relaxed without spin, and then tested for a lower magnetic state in r²SCAN, but not in the hybrids. \"HSE06, relaxed\" is no single point, but has each structure converged again in HSE06. At each charge DFT relaxed starting structures about the site. Where a first round of those gave a form of the wanted sort, with an even number of electrons, a learned potential proposed more. The lowest form of that sort was taken, which needn't be the lowest in the cell. Where hops were searched, it then settled, step by step, into any lower minimum that it reaches with its charge kept, either over less than 0.2 eV or, if that minimum is no hop away, by a way no higher than its lowest hop. The film wasn't annealed about it. Only the neutral molecule was searched, whole or split into two hydroxyls. For those, each H in turn was also tried on every O within 6 Å of the chosen one, so they needn't be neighbours. The first starts lay within about 3.5 Å of the chosen O, and were followed wherever they relaxed to. No dispersion correction was added, which would lower a molecule's energy in the film. Its turning and rattling are treated as harmonic vibrations, which is crude in a wide void. A formation energy counts from the free molecule at rest. The edges are from a 2×2×2 mesh through Γ. Electrons that spread over more than a quarter of the atoms are the band's, and give no value. Atoms' charges and spins, lengths and harmonic wavenumbers are r²SCAN's, the last with all but the defect's own atoms held. A free energy adds the ideal gases, those atoms' modes and an O₂'s spin states, less the chosen O's three modes for each O of the film that those atoms include or replace, and no other change in the film's vibrations or edges. To see whether the glass itself had relaxed, each of r²SCAN's forms was undone and relaxed, which can miss a gain. A form one hop away wasn't, and may include one. It's the end of a hop that was recorded, and others may end lower. In, Ga and Zn count as bonded to O, F or N within 2.65, 2.35 and 2.5 Å, and to Cl within 0.35 more. Two anions are bonded within 2.1 Å, or 2.3 with Cl. A metal's count of O leaves out an added O₂. Its bond to O is broken or made if it passes that length by 0.15 Å on both sides. Coordinates are in Å from the middle of the defect's anions, or from the O that has most of a lone hole, as are a form's distances to the chosen site and to other forms. The film's change leaves out any atom that is added or taken out, with its bonds.", "film's_making": "The film is modelled by 8 cubic, periodic and stoichiometric cells of 174 atoms, with no surface and no hydrogen of their own. A learned potential cooled each from a melt, at 10 K/ps from 1,900 to 700 K, at no pressure. r²SCAN relaxed the cells to zero pressure, though a cube keeps a shear stress of about 1 GPa, and aged them: it put a vacancy (neutral, and +2) or a proton at each O, or a hydride beside each metal atom, relaxed, undid that and relaxed again, and kept any form that was over 0.04 eV lower with no O–O or metal–metal bond. A wider search can still find lower ones. A sputtered or ALD film isn't made so, and its structure may differ.", "known_errors": "At 30 sites of ten such defects in three compositions, r²SCAN's search was repeated with up to twice the starts and other random shakes. Of their 55 forms, 51 kept their energy within 0.05 eV. The other four differed by 0.3 to 0.5 eV (20 to 35% of r²SCAN's mean gap), two each way, so a search can miss a lower form. In cells four times as large, relaxed again in r²SCAN at the lower cutoff and with no new search, 55 formation energies moved by 0.13 eV, and 39 levels by 0.12 (root mean squares; both about 9% of that gap). Those of charged added O, of two holes and of two trapped electrons moved by up to 0.5. At the same structures, 16 r²SCAN levels differed in VASP by 0.04 eV, and 47 formation energies by 0.08 (root mean squares; 3 and 6% of that gap).", "lab_check": "No energy or level of this defect in an amorphous film was compared with a measurement, so those and their trends with composition are unchecked. In crystals, the enthalpies of making Zn(OH)₂, GaOOH and In(OH)₃ from their metals' oxides and water vapour were compared with measured ones, at 298 K and with r²SCAN's harmonic modes. HSE06's were 20% off (0.14 eV for each H₂O; a root mean square), within our bar of 0.2 eV, DD-PBE0's 19%, HISS's 18% and r²SCAN's 6%. HSE06's changes between metals were off by 97% of the measured changes (0.2 eV), which misses our bar of 50%, mostly as it binds GaOOH's water too weakly. The other hybrids' were about as far off, and r²SCAN's by 25%.", "cell": {"atoms": "In36 Ga24 Zn12 O102", "side_Å": 13.08, "film's_density_g/cm³": 6.15}, "site": "cell 2, site 89, an O that was chosen beside its cell's widest void", "cell's_gap_eV": {"r²SCAN": 1.1, "HSE06": 2.18, "DD-PBE0": 3.04, "HISS": 3.07, "HSE06, relaxed": 2.29}, "charges": [{"charge": "0", "starting_structures": "168", "it_is": "two hydroxyls", "its_anions": [{"atom": "O", "its_metals_(and_how_many_O_each_has)": "In at 2.11 Å (5 O), In at 2.14 Å (5 O)", "Bader_charge_e": -1.29}, {"atom": "O", "its_metals_(and_how_many_O_each_has)": "Zn at 1.99 Å (5 O), In at 2.06 Å (6 O)", "Bader_charge_e": -1.28}], "hydrogen": [{"nearest_O_Å": 0.987, "next_O_Å": 1.74, "between_those_O_Å": 2.72, "nearest_O's_metals": "Zn at 1.99 Å (5 O), In at 2.06 Å (6 O)", "other_H_Å": 6.171, "Bader_charge_e": 0.63}, {"nearest_O_Å": 0.978, "next_O_Å": 1.98, "between_those_O_Å": 2.9, "nearest_O's_metals": "In at 2.11 Å (5 O), In at 2.14 Å (5 O)", "other_H_Å": 6.171, "Bader_charge_e": 0.63}], "from_the_chosen_site_Å": 3.34, "film's_change": {"furthest_move": "In by 1.43 Å", "move_over_0.5_Å": "2 In, 1 Zn and 2 O", "bonds_broken": "4 In–O and 1 Zn–O", "bonds_made": "5 In–O and 4 Zn–O"}, "its_own_atoms'_wavenumbers_cm⁻¹": [3486, 3251, 1048, 914, 808, 718, 506, 445, 420, 415, 156, 151], "formation_energy_eV": {"r²SCAN": -1.3, "HSE06": -0.89, "DD-PBE0": -0.92, "HISS": -1.01, "HSE06, relaxed": -0.86}, "to_add_for_a_free_energy_eV": {"against": "0.01 bar of H₂O", "100 °C": 0.82}, "lowest_form_of_the_other_sort": {"it_is": "a whole molecule", "its_anions": [{"atom": "O", "its_metals_(and_how_many_O_each_has)": "Ga at 2.18 Å (5 O)", "Bader_charge_e": -1.25}], "hydrogen": [{"nearest_O_Å": 0.982, "next_O_Å": 1.99, "between_those_O_Å": 2.96, "nearest_O's_metals": "Ga at 2.18 Å (5 O)", "other_H_Å": 1.592, "Bader_charge_e": 0.63}, {"nearest_O_Å": 0.993, "next_O_Å": 1.8, "between_those_O_Å": 2.78, "nearest_O's_metals": "Ga at 2.18 Å (5 O)", "other_H_Å": 1.592, "Bader_charge_e": 0.63}], "from_the_chosen_site_Å": 3.34, "film's_change": {"furthest_move": "O by 0.32 Å"}, "atoms_within_3.5_Å_xyz": "O 0.00 0.00 0.00; H -0.58 -0.72 -0.33; H 0.94 -0.29 -0.12; Ga -0.06 1.80 -1.22; O -0.32 2.64 0.49; O 0.40 0.65 -2.59; O 2.72 -0.41 -0.41; O -2.00 -2.01 -0.85; O 2.21 1.09 1.87; In 0.40 2.04 2.41; O -3.18 0.43 -0.07; O 0.02 0.14 3.31; O -0.91 -2.40 2.12", "its_own_atoms'_wavenumbers_cm⁻¹": [3439, 3191, 1628, 950, 816, 613, 267, 247, 153], "formation_energy_eV": {"r²SCAN": -0.81, "HSE06": -0.54, "DD-PBE0": -0.56, "HISS": -0.61, "HSE06, relaxed": -0.54}, "to_add_for_a_free_energy_eV": {"against": "0.01 bar of H₂O", "100 °C": 0.84}}}], "two_hydroxyls_over_the_whole_molecule_eV": {"r²SCAN": -0.49, "HSE06": -0.35, "DD-PBE0": -0.36, "HISS": -0.4, "HSE06, relaxed": -0.33}, "note_on_the_runs": "A run of rough relaxations has up to four, with the time of all and the steps of the longest.", "run_times": ["rough r²SCAN relaxations of a search, in our DFT code, 45 runs (174 to 177 atoms): 169 to 1,627 s each on 4 vCPUs (AMD EPYC, Intel Xeon).", "relaxations with a learned potential, and not DFT (177 atoms): 10 s on one shared H100.", "r²SCAN relaxation and single point, in our DFT code, 3 runs (174 to 177 atoms): 163 to 223 s each on 8 vCPUs (AMD EPYC).", "single points in HSE06, DD-PBE0, HISS, with the search for lower states, in our DFT code, 2 runs (177 atoms): 44 to 52 s each on one H100.", "HSE06 relaxation and single point, in our DFT code, 2 runs (177 atoms): 30 to 38 s each on one H100.", "r²SCAN force constants by finite differences, in our DFT code, 3 runs (174 to 177 atoms): 271 to 2,602 s each on 8 vCPUs (AMD EPYC, Intel Xeon).", "the molecule H₂O in each method, with its modes, in our DFT code (3 atoms): 161 s on 8 vCPUs (AMD EPYC).", "rough r²SCAN relaxations of a search, in our DFT code (174 atoms): 60 s on 8 vCPUs (AMD EPYC).", "single points in HSE06, DD-PBE0, HISS, with the search for lower states, in our DFT code (174 atoms): 42 s on one H200.", "HSE06 relaxation and single point, in our DFT code (174 atoms): 20 s on one H200.", "single points in r²SCAN, HSE06, DD-PBE0, HISS, with the search for lower states, in our DFT code (174 atoms): 122 s on one H200.", "single points in HSE06, with the search for lower states, in our DFT code (174 atoms): 36 s on one H200."]}